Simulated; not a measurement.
{"film": "amorphous In–Ga–Zn oxide (In:Ga:Zn = 1:1:2)", "defect": "one N in place of an O", "series": "N atoms in place of O in amorphous In–Ga–Zn oxide (In:Ga:Zn = 1:1:2), from site to site", "method": "Plane-wave PAW DFT in our DFT code, at the one k-point (¼, ¼, ¼) and at the film's own fixed lattice. r²SCAN found the structures, with the middle of a smooth cutoff at 330 eV in the searches and then at 540 eV. HSE06, DD-PBE0 and HISS are single points at those structures, at 510 eV. DD-PBE0 has 1/ε∞ = 0.28 of exact exchange, by the film's calculated ε∞, and HISS is a double range-separated hybrid. An even number of electrons was relaxed without spin, and then tested for a lower magnetic state in r²SCAN, but not in the hybrids. \"HSE06, relaxed\" is no single point, but has each structure converged again in HSE06. At each charge DFT relaxed starting structures about the site. Where a first round of those gave a form of the wanted sort, with an even number of electrons, a learned potential proposed more. The lowest form of that sort was taken, which needn't be the lowest in the cell. Where hops were searched, it then settled, step by step, into any lower minimum that it reaches with its charge kept, either over less than 0.2 eV or, if that minimum is no hop away, by a way no higher than its lowest hop. The film wasn't annealed about it. At −1 it's the ion N³⁻ at the chosen O's site, or within 2.5 Å of it. At 0 that N has one hole, and at +1 it's bonded to a neighbouring O, wherever the two then lie. A lone N with two holes, or one that is bonded to several O, wasn't searched. A single hole counts as trapped if two atoms have at least 0.45 of its spin in r²SCAN, by Hirshfeld's moments. r²SCAN tends to spread a hole, and to distort the film too little about it. It may find none where a hybrid would, and the hybrids' single points may bind one too weakly. That, or a missed form, would make the correlation energy U too low. A formation energy has the Fermi level at the same method's conduction edge, counts N from ½N₂ and O from ½O₂ at rest, and has Kumagai and Oba's correction for a charge's images. A level (q/q′) is the Fermi level at which those charges' lowest forms tie. Unless they say otherwise, levels are counted from the same method's conduction edge in the perfect cell, with its atoms at rest, so a positive one is in the band. The valence edge is that cell's highest filled level, and a level under it means that the holes would rather be in the band. Two charges' forms may lie at different places, and what is calculated from both then includes the energy of that move. The edges are from a 2×2×2 mesh through Γ. Electrons that spread over more than a quarter of the atoms are the band's, and give no value. Atoms' charges and spins, lengths and harmonic wavenumbers are r²SCAN's, the last with all but the defect's own atoms held. A free energy adds the ideal gases, those atoms' modes and an O₂'s spin states, less the chosen O's three modes for each O of the film that those atoms include or replace, and no other change in the film's vibrations or edges. To see whether the glass itself had relaxed, each of r²SCAN's forms was undone and relaxed, which can miss a gain. A form one hop away wasn't, and may include one. It's the end of a hop that was recorded, and others may end lower. In, Ga and Zn count as bonded to O, F or N within 2.65, 2.35 and 2.5 Å, and to Cl within 0.35 more. Two anions are bonded within 2.1 Å, or 2.3 with Cl. A metal's count of O leaves out an added O₂. Its bond to O is broken or made if it passes that length by 0.15 Å on both sides. Coordinates are in Å from the middle of the defect's anions, or from the O that has most of a lone hole, as are a form's distances to the chosen site and to other forms. The film's change leaves out any atom that is added or taken out, with its bonds.", "film's_making": "The film is modelled by 8 cubic, periodic and stoichiometric cells of 162 atoms, with no surface and no hydrogen of their own. A learned potential cooled each from a melt, at 30 K/ps from 1,900 to 700 K, at no pressure. Most compositions were cooled more slowly, but those like this one then tend to crystallise. r²SCAN relaxed the cells to zero pressure, though a cube keeps a shear stress of about 1 GPa, and aged them: it put a vacancy (neutral, and +2) or a proton at each O, or a hydride beside each metal atom, relaxed, undid that and relaxed again, and kept any form that was over 0.04 eV lower with no O–O or metal–metal bond. A wider search can still find lower ones. A sputtered or ALD film isn't made so, and its structure may differ.", "known_errors": "At 30 sites of ten such defects in three compositions, r²SCAN's search was repeated with up to twice the starts and other random shakes. Of their 55 forms, 51 kept their energy within 0.05 eV. The other four differed by 0.3 to 0.5 eV (20 to 35% of r²SCAN's mean gap), two each way, so a search can miss a lower form. In cells four times as large, relaxed again in r²SCAN at the lower cutoff and with no new search, 55 formation energies moved by 0.13 eV, and 39 levels by 0.12 (root mean squares; both about 9% of that gap). Those of charged added O, of two holes and of two trapped electrons moved by up to 0.5. At the same structures, 16 r²SCAN levels differed in VASP by 0.04 eV, and 47 formation energies by 0.08 (root mean squares; 3 and 6% of that gap). From each method's conduction edge, 27 two-electron levels of added O, and of N, F or Cl in an O's place, lay on average 0.60 eV higher in r²SCAN than in the RPA with G₀W₀'s edge, and 0.42 higher in HSE06 (20 and 14% of G₀W₀'s gap). DD-PBE0's and HISS's differed from the RPA's by 2 and 4% of it (root mean squares).", "lab_check": "No energy or level of this defect in an amorphous film was compared with a measurement, so those and their trends with composition are unchecked. In crystals, the enthalpies of making Zn₃N₂, GaN and InN from their metals' oxides and N₂, with O₂ given off, were compared with measured ones, at 298 K and with r²SCAN's harmonic modes. HSE06's were 8% too low (0.39 eV for each N; a root mean square), which misses our bar of 0.2 eV, DD-PBE0's 8%, r²SCAN's 6% and HISS's 3%. HSE06's changes between metals were off by 22% of the measured changes, within our bar of 50%. In crystalline ZnO, the (0/−1) level's depth under the conduction edge was compared with a measured optical threshold. HSE06's was 45% too shallow (0.95 eV), which misses our bar of 0.3 eV, r²SCAN's 72%, DD-PBE0's 30% and HISS's 27%, though a threshold can overstate a level's depth. There HSE06 puts most of the neutral form's hole on N, as is observed. The level's change between oxides is unchecked. HSE06's gap of amorphous InGaZnO₄ is 21% under measured ones, and DD-PBE0's and HISS's are 8 to 9% over.", "cell": {"atoms": "In18 Ga18 Zn36 O90", "side_Å": 12.73, "film's_density_g/cm³": 5.67}, "site": "cell 4, site 107 (InZn2), an O that was chosen at random, apart from its cell's others", "that_O_in_the_perfect_film": {"its_metals_(and_how_many_O_each_has)": "Zn at 1.92 Å (4 O), Zn at 1.95 Å (4 O), In at 2.11 Å (5 O)", "Bader_charge_e": -1.24, "electron's_potential_energy_over_the_mean_at_O_eV": 0.31, "atoms_within_3.5_Å_of_it_xyz": "O 0.00 0.00 0.00; Zn 0.96 -1.65 -0.18; Zn -1.10 -0.75 1.43; In -1.47 0.10 -1.51; Zn 2.10 1.56 -0.23; O -2.47 -1.44 -0.10; O 2.39 0.21 -1.61; O -0.18 1.34 -2.77; O 2.13 -1.66 1.55; O -2.31 1.93 -1.03; O -0.18 -3.11 -1.00; O 2.49 1.44 1.76; O -0.51 -2.40 2.34; O -0.15 0.82 3.31; Zn 1.32 0.11 -3.19; In -0.69 3.11 -1.40"}, "cell's_gap_eV": {"r²SCAN": 1.33, "HSE06": 2.48, "DD-PBE0": 3.46, "HISS": 3.37, "HSE06, relaxed": 2.56}, "calculated_static_permittivity_in_the_correction": 11.5, "charges": [{"charge": "+1", "starting_structures": "33", "it_is": "N bonded to an O", "bonds": ["O–N at 1.510 Å"], "its_anions": [{"atom": "O", "its_metals_(and_how_many_O_each_has)": "Zn at 2.11 Å (4 O), In at 2.13 Å (6 O), Zn at 2.50 Å (4 O)", "Bader_charge_e": -0.88}, {"atom": "N", "its_metals_(and_how_many_O_each_has)": "Zn at 1.92 Å (4 O), Zn at 1.99 Å (3 O), In at 2.19 Å (4 O)", "Bader_charge_e": -0.86}], "from_the_chosen_site_Å": 2.08, "film's_change": {"furthest_move": "O by 1.54 Å", "move_over_0.5_Å": "5 O, 3 Zn and 1 In", "bonds_broken": "2 In–O and 2 Zn–O", "bonds_made": "1 Ga–O and 3 Zn–O"}, "atoms_within_3.5_Å_xyz": "O -0.04 -0.72 -0.21; N 0.04 0.72 0.21; Zn 1.93 0.60 0.55; Zn -0.62 0.51 2.07; Zn -1.81 -1.76 0.30; In -0.02 -1.18 -2.29; In -0.85 2.08 -1.27; O -2.34 -0.41 1.54; O -1.23 0.58 -2.65; O 0.38 -0.78 3.10; O 3.16 -0.82 -0.29; O -2.21 -1.76 -1.71", "its_own_atoms'_wavenumbers_cm⁻¹": [785, 599, 547, 435, 306, 263], "highest_filled_Kohn–Sham_level,_where_it's_over_the_valence_edge_and_lies_at_the_defect,_from_the_conduction_edge_eV": {"r²SCAN": -1.08, "HSE06": -2.11, "DD-PBE0": -3.08, "HISS": -2.97, "HSE06, relaxed": -2.12}, "formation_energy_eV": {"r²SCAN": 4.8, "HSE06": 4.86, "DD-PBE0": 5.3, "HISS": 5.37, "HSE06, relaxed": 4.87}, "of_which_the_images'_correction_in_r²SCAN_eV": 0.12, "to_add_for_a_free_energy_eV": {"against": "1 bar of N₂ and 0.2 bar of O₂"}}, {"charge": "0", "starting_structures": "7, of which 1 shared their charge with a band, or had no bond to hold it", "its_anions": [{"atom": "N", "its_metals_(and_how_many_O_each_has)": "Zn at 1.88 Å (3 O), Zn at 1.91 Å (3 O), In at 2.11 Å (4 O)", "Bader_charge_e": -1.13, "spin": 0.71}], "atoms_with_at_least_0.1_of_the_hole's_spin": [{"atom": "N", "its_metals_(and_how_many_O_each_has)": "Zn at 1.88 Å (3 O), Zn at 1.91 Å (3 O), In at 2.11 Å (4 O)", "Bader_charge_e": -1.13, "spin": 0.71, "is_the_defect's_own_atom": true}], "from_the_chosen_site_Å": 0.26, "film's_change": {"furthest_move": "Zn by 0.15 Å"}, "atoms_within_3.5_Å_xyz": "N 0.00 0.00 0.00; Zn 1.08 -1.53 -0.17; Zn -0.99 -0.58 1.53; In -1.38 0.35 -1.56; O -2.36 -1.30 -0.05; Zn 2.37 1.83 -0.26; O 2.57 0.45 -1.60; O -0.04 -3.01 -0.97; O 2.30 -1.51 1.60; O -0.03 1.56 -2.77; O -2.18 2.20 -1.06; O -0.37 -2.24 2.40; Zn 1.46 0.31 -3.15; O 0.00 1.02 3.35", "formation_energy_eV": {"r²SCAN": 4.58, "HSE06": 4.68, "DD-PBE0": 4.68, "HISS": 4.72, "HSE06, relaxed": 4.67}}, {"charge": "−1", "starting_structures": "25", "it_is": "a nitride ion", "its_anions": [{"atom": "N", "its_metals_(and_how_many_O_each_has)": "Zn at 1.92 Å (3 O), Zn at 1.94 Å (4 O), Zn at 2.08 Å (4 O), In at 2.12 Å (4 O)", "Bader_charge_e": -1.47}], "from_the_chosen_site_Å": 0.23, "film's_change": {"furthest_move": "Zn by 0.34 Å"}, "atoms_within_3.5_Å_xyz": "N 0.00 0.00 0.00; Zn 0.75 -1.76 -0.19; Zn -1.06 -0.64 1.50; Zn 1.66 1.23 -0.18; In -1.54 -0.05 -1.46; O 2.38 0.19 -1.79; O -2.65 -1.59 -0.15; O -0.37 1.23 -2.83; O 2.03 -1.82 1.60; O 2.29 1.29 1.85; O -2.52 1.78 -1.07; Zn 1.13 -0.01 -3.20; In -0.89 2.96 -1.41; O -0.36 0.71 3.35; O -0.65 -2.44 2.36; O -0.36 -3.29 -0.99", "its_own_atoms'_wavenumbers_cm⁻¹": [567, 552, 488], "highest_filled_Kohn–Sham_level,_where_it's_over_the_valence_edge_and_lies_at_the_defect,_from_the_conduction_edge_eV": {"HSE06": -1.65, "DD-PBE0": -2.59, "HISS": -2.39, "HSE06, relaxed": -1.7}, "formation_energy_eV": {"r²SCAN": 4.11, "HSE06": 3.92, "DD-PBE0": 3.55, "HISS": 3.79, "HSE06, relaxed": 3.89}, "of_which_the_images'_correction_in_r²SCAN_eV": 0.13, "to_add_for_a_free_energy_eV": {"against": "1 bar of N₂ and 0.2 bar of O₂", "100 °C": -0.05}}], "between_the_charges'_forms_in_r²SCAN_Å": {"+1 and 0": 1.8, "+1 and −1": 2.3, "0 and −1": 0.5}, "levels_from_the_conduction_edge_eV": {"(+1/−1)": {"r²SCAN": -0.35, "HSE06": -0.47, "DD-PBE0": -0.87, "HISS": -0.79, "HSE06, relaxed": -0.49}, "(+1/0)": {"r²SCAN": -0.22, "HSE06": -0.18, "DD-PBE0": -0.61, "HISS": -0.65, "HSE06, relaxed": -0.2}, "(0/−1)": {"r²SCAN": -0.48, "HSE06": -0.76, "DD-PBE0": -1.14, "HISS": -0.93, "HSE06, relaxed": -0.79}}, "those_levels_over_the_valence_edge_eV": {"(+1/−1)": {"r²SCAN": 0.98, "HSE06": 2.01, "DD-PBE0": 2.59, "HISS": 2.58, "HSE06, relaxed": 2.07}, "(+1/0)": {"r²SCAN": 1.11, "HSE06": 2.3, "DD-PBE0": 2.85, "HISS": 2.72, "HSE06, relaxed": 2.36}, "(0/−1)": {"r²SCAN": 0.85, "HSE06": 1.72, "DD-PBE0": 2.33, "HISS": 2.44, "HSE06, relaxed": 1.77}}, "correlation_energy_U,_the_second_electron's_level_less_the_first's_eV": {"r²SCAN": -0.26, "HSE06": -0.58, "DD-PBE0": -0.53, "HISS": -0.28, "HSE06, relaxed": -0.59}, "stablest_of_these_charges_at_the_conduction_edge,_before_any_hop": {"r²SCAN": "−1", "HSE06": "−1", "DD-PBE0": "−1", "HISS": "−1", "HSE06, relaxed": "−1"}, "those_methods_agree_on_it": true, "formation_energy_of_this_site's_bare_vacancy,_before_any_settling_elsewhere,_by_charge_eV": {"+2": {"r²SCAN": 3.2, "HSE06": 3.37, "DD-PBE0": 4.21, "HISS": 4.23, "HSE06, relaxed": 3.43}, "0": {"r²SCAN": 3.27, "HSE06": 3.1, "DD-PBE0": 3.17, "HISS": 3.55, "HSE06, relaxed": 3.09}}, "energy_of_filling_it_from_½N₂,_with_electrons_at_the_conduction_edge_eV": {"from charge 0 to −1": {"r²SCAN": 0.83, "HSE06": 0.83, "DD-PBE0": 0.38, "HISS": 0.25, "HSE06, relaxed": 0.79}, "from charge +2 to −1": {"r²SCAN": 0.9, "HSE06": 0.55, "DD-PBE0": -0.67, "HISS": -0.44, "HSE06, relaxed": 0.46}}, "notes": ["At charge +1, the film doesn't go back once the defect is undone, but in r²SCAN stays 0.09 eV over where it began."], "note_on_the_runs": "A run of rough relaxations has up to four, with the time of all and the steps of the longest.", "run_times": ["rough r²SCAN relaxations of a search, in our DFT code, 32 runs (162 atoms): 115 to 2,442 s each on 4 vCPUs (AMD EPYC, Intel Xeon).", "relaxations with a learned potential, and not DFT, 2 runs (162 atoms): 6 to 7 s each on one shared H100.", "r²SCAN relaxation and single point, in our DFT code, 4 runs (162 atoms): 173 to 572 s each on 8 vCPUs (AMD EPYC, Intel Xeon).", "single points in HSE06, DD-PBE0, HISS, with the search for lower states, in our DFT code, 3 runs (162 atoms): 43 to 113 s each on one H100.", "HSE06 relaxation and single point, in our DFT code, 3 runs (162 atoms): 24 to 45 s each on one H100.", "r²SCAN force constants by finite differences, in our DFT code, 3 runs (162 atoms): 214 to 616 s each on 8 vCPUs (AMD EPYC, Intel Xeon).", "the molecule N₂ in each method, with its modes, in our DFT code (2 atoms): 185 s on 8 vCPUs (Intel Xeon).", "the molecule O₂ in each method, in our DFT code (2 atoms): 54 s on one H200.", "rough r²SCAN relaxations of a search, in our DFT code (162 atoms): 8 s on one H200.", "r²SCAN relaxation and single point, in our DFT code (162 atoms): 12 s on one H200.", "single points in HSE06, DD-PBE0, HISS, with the search for lower states, in our DFT code (162 atoms): 41 s on one H200.", "HSE06 relaxation and single point, in our DFT code (162 atoms): 25 s on one H200.", "single points in r²SCAN, HSE06, DD-PBE0, HISS, with the search for lower states, in our DFT code (162 atoms): 126 s on one H200.", "single points in HSE06, with the search for lower states, in our DFT code (162 atoms): 39 s on one H200."]}